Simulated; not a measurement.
{"material": "amorphous SiO₂", "defect": "C in place of O", "method": "These results are calculated by density functional theory, in the hybrid HSE06 unless a key names another functional. The film is modelled by 6 periodic cells, with no surface, which were chosen from 12 for a low energy, a wide gap and few dangling bonds. First the learned potential PET-MAD-S 1.6 quenched them from the melt at about 80 K/ps, with springs to keep hot anions from pairing. r²SCAN then aged each by keeping whichever of over 100 local disturbances lowered it, and r²SCAN+rVV10 relaxed it to zero stress. Plain r²SCAN then relaxed its atoms once more. Each site is a random O atom of a cell. The film only relaxes about the defect, and isn't melted or annealed with it, so an impurity that was there during growth may be bonded otherwise. Our plane-wave PAW DFT code relaxed each charge at fixed volume and spin, first in r²SCAN (500 eV) from distorted starts and from the neighbouring charges' structures, and then in HSE06 (450 eV) from the best of those, at the k-point (¼, ¼, ¼), with Γ too for the band edges. Spin–orbit coupling and zero-point motion are left out. Charged cells have Kumagai and Oba's correction, and vertical levels that of Gake et al., both in our own code, with the film's dielectric constants from perturbation theory in r²SCAN, at Γ in one to three of its cells.", "known_error": "In our tests, mostly on vacancies, H and main-group guests in oxides and nitrides, a site's thermodynamic level in HSE06 moved by 0.05 eV in VASP at the same structures (root mean square), by 0.2 in a cell four times as large, and by 0.2 with 60% more starts, which moved a mean of six sites by 0.1. Most hardly moved, and a few by 1 eV or more. Those starts moved HSE06's vertical levels by 0.4 eV, and formation energies in both HSE06 and r²SCAN by 0.2, apart from two sites in Si₃N₄. Where we compared them, HSE06's gaps of such cells lay from about 1.5 eV under measured ones (SiO₂ and AlN) to about 1 over (Nb₂O₅), so whether a level near an edge is in a real film's gap isn't settled.", "check_against_measurements": "In HSE06, eleven vertical levels in amorphous oxides were 0.9 eV from measured absorption, photoemission and detrapping energies (root mean square), which misses our bar of 0.6, though an absorption also has the attraction that these leave out. The error in a change was 1.2 eV, against 2.1 for predicting none. HSE06's thermodynamic levels in two silicate glasses failed against redox potentials in melts: under 80% of pairs were in order, and changes were worse than predicting none. A melt compensates each charge and these cells don't, and the errors follow the defect's charge, by about 1 eV for each unit.", "warnings": ["Some of these results are doubtful; see the notes after them."], "definitions": "A level is the Fermi level at which two relaxed charges are equal in energy, whatever barrier lies between them. A vertical level keeps the atoms of its first charge, and has no attraction between electron and hole. Each method's edges are its own highest filled and lowest empty levels of the same cell with nothing added. They can be tail states, and they and the film's own traps can lie on the miscoordinated atoms that a fast quench leaves. U is the level at which a charge gains an electron less that at which it loses one. It is given only at sites where every carrier is on or beside the defect, so its mean needn't be the difference of the mean levels. A carrier counts as spread if under about half of it lies in a sphere of 15 atoms' volume. So small a cell can't hold a shallow, hydrogen-like state. A state with no unpaired electron is spin-restricted. Each method has its own state of each charge, which is the lowest that it found, except that one with a spread carrier has to be 0.7 eV lower to count, and one with a carrier trapped elsewhere 0.5 eV. Charges that weren't tried can be lower, as the film itself can trap further carriers. A bond is any contact within 0.45 Å of the covalent radii's sum that no third atom bridges at over 80°. Formation energies have the Fermi level at the method's own valence edge, and exchange atoms with graphite and O₂ molecules. They leave out what the glass itself gained, where undoing the defect shows a gain. An atom's spin or share is that in its Voronoi cell.", "charges_tried": ["+2", "+1", "0", "−1", "−2"], "site": "3 of 6", "place_angstrom": [1.81, 7.33, 3.75], "bonds_of_the_O_that_was_there_in_r2scan": "Si at 1.61, Si at 1.62 Å", "the_host_cells_atoms_by_number_of_bonds_in_r2scan": {"O": {"2": 72}, "Si": {"4": 36}}, "structure_before_relaxing_made_from_the_r2scan_host": {"lattice_angstrom": [[11.573, 0.278, -0.173], [0.278, 11.647, -0.398], [-0.173, -0.398, 12.012]], "positions_angstrom": {"O1": [11.55, 1.8, 0.83], "O2": [6.22, 11.76, 7.34], "O3": [9.06, 4.94, 7.55], "O4": [9.46, 1.67, 4.5], "O5": [2.82, 9.29, 10.07], "O6": [7.83, 0.16, 9.58], "O7": [5.97, 9.45, 3.18], "O8": [5.04, 8.09, 9.3], "O9": [9.36, 8.62, 0.98], "O10": [10.92, 0.62, 6.37], "O11": [7.13, 5.08, 9.16], "O12": [0.29, 8.32, 0.13], "O13": [6.18, 2.17, 6.28], "O14": [11.46, 4.52, 8.47], "O15": [6.84, 6.25, 6.73], "O16": [9.42, 6.23, 2.07], "O17": [9.95, 2.42, 8.13], "O18": [7.97, 3.73, 5.26], "O19": [4.25, 6.67, 6.3], "O20": [4.4, 7.66, 2.12], "O21": [3.64, 11.32, 11.55], "O22": [7.16, 9.54, 8.37], "O23": [1.06, 10.72, 11.32], "O24": [9.03, 8.34, 3.58], "O25": [0.81, 1.28, 8.5], "O26": [10.84, 4.31, 1.14], "O27": [2.21, 3.88, 9.85], "O28": [11.27, 8.5, 5.04], "O29": [9.69, 3.98, 3.41], "O30": [7.28, 8.12, 10.61], "O31": [9.84, 0.25, 11.17], "O32": [7.1, 7.46, 2.0], "O33": [9.38, 9.54, 9.69], "O34": [6.67, 11.41, 4.75], "O35": [1.03, 6.26, 1.43], "O36": [5.77, 2.05, 1.22], "O37": [2.91, 9.65, 0.79], "O38": [0.55, 5.64, 10.83], "O39": [10.62, 11.47, 8.32], "O40": [3.7, 2.53, 2.79], "O41": [3.81, 9.52, 7.5], "O42": [4.88, 0.26, 3.14], "O43": [10.87, 10.9, 0.81], "O44": [11.3, 9.16, 2.58], "O45": [2.97, 0.24, 9.46], "O46": [2.83, 4.79, 7.46], "O47": [3.2, 2.32, 7.94], "O48": [2.83, 7.27, -0.07], "O49": [8.33, 0.5, 6.56], "O50": [5.54, 6.06, 10.92], "O51": [5.14, 8.74, -0.09], "O52": [2.07, 9.24, 5.57], "O53": [10.55, 3.68, 5.95], "O54": [6.18, 2.53, 3.71], "O55": [4.28, 10.4, 4.9], "O56": [2.76, 7.27, 8.41], "O57": [4.34, 1.89, 10.96], "O58": [8.51, 7.28, 8.47], "O59": [1.57, 6.69, 6.22], "O60": [5.64, 11.17, 9.85], "O61": [9.91, 10.68, 4.3], "O62": [0.06, 3.0, 11.02], "O63": [4.72, 4.18, 9.17], "O64": [2.75, 4.99, 2.92], "O65": [5.87, 7.0, 4.3], "O66": [11.7, 5.56, 3.37], "O67": [1.82, 3.33, 1.11], "O68": [5.49, 4.56, 5.28], "O69": [2.43, 0.01, 6.89], "O70": [6.23, 3.59, 11.29], "O71": [4.28, 4.17, 0.85], "Si72": [10.28, 3.91, 7.55], "Si73": [9.55, 11.15, 9.48], "Si74": [2.54, 10.13, 11.44], "Si75": [1.23, 6.99, 0.02], "Si76": [10.85, 9.31, 1.02], "Si77": [2.36, 0.97, 8.18], "Si78": [3.82, 8.29, 0.74], "Si79": [5.73, 7.65, 10.69], "Si80": [1.28, 7.89, 5.18], "Si81": [9.57, 0.42, 5.51], "Si82": [10.37, 9.19, 3.91], "Si83": [8.11, 8.6, 9.3], "Si84": [7.85, 5.89, 7.96], "Si85": [3.59, 8.6, 8.82], "Si86": [5.63, 6.13, 5.65], "Si87": [6.75, 11.07, 8.69], "Si88": [8.7, 7.67, 2.13], "Si89": [5.91, 4.7, 10.13], "Si90": [0.65, 4.19, 10.08], "Si91": [2.87, 6.34, 7.09], "Si92": [5.47, 10.8, 3.89], "Si93": [10.89, 1.11, 7.92], "Si94": [5.82, 7.87, 2.92], "Si95": [3.24, 10.19, 6.12], "Si96": [6.72, 0.65, 6.44], "Si97": [4.03, 0.35, 10.66], "Si98": [0.32, 3.05, 0.6], "Si99": [9.45, 3.27, 4.8], "Si100": [10.43, 5.05, 2.49], "Si101": [5.29, 3.13, 0.09], "Si102": [1.47, 5.98, 2.95], "Si103": [3.26, 3.78, 8.63], "Si104": [3.12, 3.77, 1.92], "Si105": [5.14, 1.8, 2.71], "Si106": [6.44, 3.27, 5.12], "Si107": [11.2, 0.36, 0.21], "C108": [1.81, 7.33, 3.75]}}, "gap_in_hse06_ev": 7.48, "gap_in_r2scan_ev": 6.37, "levels": [{"charges": "+2/+1", "above_valence_edge_in_hse06_ev": 0.92, "below_conduction_edge_in_hse06_ev": 6.56, "above_valence_edge_in_r2scan_ev": 0.01}, {"charges": "+1/0", "above_valence_edge_in_hse06_ev": 3.14, "below_conduction_edge_in_hse06_ev": 4.34, "above_valence_edge_in_r2scan_ev": 2.12}, {"charges": "0/−1", "above_valence_edge_in_hse06_ev": 4.81, "below_conduction_edge_in_hse06_ev": 2.67, "above_valence_edge_in_r2scan_ev": 3.96}, {"charges": "−1/−2", "above_valence_edge_in_hse06_ev": 5.19, "below_conduction_edge_in_hse06_ev": 2.29, "above_valence_edge_in_r2scan_ev": 4.37}], "vertical_levels": [{"from_charge": "+2", "to_charge": "+1", "above_valence_edge_in_hse06_ev": 3.13, "below_conduction_edge_in_hse06_ev": 4.35}, {"from_charge": "+1", "to_charge": "+2", "above_valence_edge_in_hse06_ev": -0.92, "below_conduction_edge_in_hse06_ev": 8.4, "notes_on_hse06": ["Here it lies within the valence band."]}, {"from_charge": "+1", "to_charge": "0", "above_valence_edge_in_hse06_ev": 4.82, "below_conduction_edge_in_hse06_ev": 2.66}, {"from_charge": "0", "to_charge": "+1", "above_valence_edge_in_hse06_ev": 0.38, "below_conduction_edge_in_hse06_ev": 7.1}, {"from_charge": "0", "to_charge": "−1", "above_valence_edge_in_hse06_ev": 6.34, "below_conduction_edge_in_hse06_ev": 1.14}, {"from_charge": "−1", "to_charge": "0", "above_valence_edge_in_hse06_ev": 1.15, "below_conduction_edge_in_hse06_ev": 6.33}, {"from_charge": "−1", "to_charge": "−2", "above_valence_edge_in_hse06_ev": 6.5, "below_conduction_edge_in_hse06_ev": 0.98}, {"from_charge": "−2", "to_charge": "−1", "above_valence_edge_in_hse06_ev": 3.96, "below_conduction_edge_in_hse06_ev": 3.52}], "u_by_charge_in_hse06_ev": {"+1": 2.22, "0": 1.67, "−1": 0.38}, "states_in_hse06": [{"charge": "+2", "unpaired_electrons": 0, "carriers": "on or beside the defect", "lowest_of_the_charges_tried_at_fermi_levels": "below 0.92 eV", "formation_energy_in_r2scan_ev": 6.0, "correction_included_in_hse06_ev": 1.72, "bonds_of_the_added_C": "O at 1.26, Si at 1.92, Si at 1.93 Å", "new_bonds_between_anions": ["O44–C108 at 1.26 Å"], "unpaired_electrons_tried_in_either_method": [0, 2], "starts": {"HSE06": 1, "r²SCAN": 11}, "largest_force_ev_per_angstrom": 0.037, "relaxed_positions_of_atoms_that_moved_over_0.15_angstrom": {"O2": [6.15, 12.0, 7.64], "O4": [9.51, 1.56, 4.68], "O6": [7.8, 0.16, 9.88], "O7": [6.06, 9.56, 3.31], "O9": [9.69, 8.6, 1.38], "O10": [10.72, 0.38, 6.73], "O13": [6.03, 2.31, 6.35], "O16": [9.31, 6.1, 2.15], "O20": [4.47, 7.81, 2.17], "O21": [3.49, 11.35, 11.53], "O23": [0.97, 10.58, 11.31], "O24": [9.07, 8.1, 3.83], "O26": [10.74, 4.17, 1.11], "O28": [11.09, 8.52, 5.51], "O29": [9.7, 3.81, 3.44], "O31": [9.64, -0.22, 11.71], "O32": [7.19, 7.65, 2.03], "O34": [6.4, 11.47, 5.04], "O35": [0.91, 6.06, 1.2], "O38": [0.68, 5.68, 10.63], "O39": [10.67, 11.72, 8.87], "O40": [3.77, 2.66, 2.91], "O43": [11.33, 10.77, 1.25], "O44": [11.9, 8.76, 2.71], "O48": [2.91, 7.19, 0.03], "O49": [8.13, 0.64, 6.75], "O52": [1.9, 9.32, 5.64], "O55": [4.09, 10.34, 4.78], "O56": [2.7, 7.34, 8.24], "O59": [1.69, 6.64, 5.98], "O60": [5.59, 11.11, 10.0], "O61": [9.55, 10.6, 4.67], "O67": [1.76, 3.32, 1.31], "O68": [5.56, 4.62, 5.12], "Si73": [9.5, 11.11, 9.79], "Si75": [1.32, 6.91, -0.11], "Si76": [11.17, 9.19, 1.13], "Si80": [1.12, 7.98, 5.37], "Si81": [9.41, 0.44, 5.82], "Si82": [9.9, 9.1, 4.67], "Si87": [6.73, 11.14, 8.87], "Si88": [8.77, 7.59, 2.26], "Si93": [10.86, 1.14, 8.17], "Si94": [5.89, 8.01, 2.96], "Si96": [6.51, 0.81, 6.64], "Si100": [10.33, 4.89, 2.47], "Si102": [1.35, 5.88, 2.72], "Si107": [11.25, 0.22, 0.42], "C108": [1.03, 7.62, 3.49]}}, {"charge": "+1", "unpaired_electrons": 1, "carriers": "on or beside the defect", "lowest_of_the_charges_tried_at_fermi_levels": "above 0.92 eV and below 3.14 eV", "formation_energy_in_r2scan_ev": 6.01, "correction_included_in_hse06_ev": 0.46, "bonds_of_the_added_C": "O at 1.46, Si at 1.85, Si at 1.89 Å", "new_bonds_between_anions": ["O44–C108 at 1.46 Å"], "atoms_with_most_spin": [{"atom": "C108", "spin": 0.8}], "unpaired_electrons_tried_in_either_method": [1, 3], "starts": {"HSE06": 1, "r²SCAN": 16}, "largest_force_ev_per_angstrom": 0.023, "relaxed_positions_of_atoms_that_moved_over_0.15_angstrom": {"O2": [6.28, 11.87, 7.49], "O4": [9.62, 1.63, 4.54], "O6": [7.85, 0.15, 9.78], "O9": [9.52, 8.7, 1.21], "O10": [10.83, 0.41, 6.55], "O18": [8.03, 3.59, 5.39], "O24": [9.07, 8.2, 3.7], "O26": [10.7, 4.14, 1.13], "O28": [11.15, 8.55, 5.39], "O31": [9.72, -0.1, 11.56], "O34": [6.47, 11.4, 4.89], "O35": [0.85, 6.03, 1.21], "O38": [0.58, 5.72, 10.65], "O39": [10.67, 11.6, 8.66], "O40": [3.75, 2.77, 2.97], "O42": [4.78, 0.36, 3.19], "O43": [11.23, 10.83, 1.2], "O44": [11.5, 8.8, 2.82], "O52": [1.93, 9.35, 5.75], "O55": [4.11, 10.34, 4.79], "O56": [2.71, 7.38, 8.22], "O59": [1.76, 6.68, 5.91], "O62": [0.19, 3.08, 11.1], "O64": [2.67, 5.23, 2.91], "O66": [11.59, 5.5, 3.27], "O67": [1.75, 3.34, 1.35], "Si73": [9.55, 11.1, 9.7], "Si76": [11.03, 9.25, 1.16], "Si80": [1.18, 8.03, 5.29], "Si82": [10.28, 9.11, 4.17], "Si100": [10.3, 4.95, 2.44], "Si102": [1.26, 6.01, 2.77], "Si104": [3.09, 3.9, 2.03], "Si107": [11.26, 0.25, 0.38], "C108": [1.08, 7.75, 3.46]}}, {"charge": "0", "unpaired_electrons": 2, "carriers": "on or beside the defect", "lowest_of_the_charges_tried_at_fermi_levels": "above 3.14 eV and below 4.81 eV", "formation_energy_in_r2scan_ev": 8.14, "bonds_of_the_added_C": "Si at 1.80, Si at 1.81 Å", "atoms_with_most_spin": [{"atom": "C108", "spin": 1.67}], "other_minima": [{"uncorrected_energy_over_this_in_hse06_ev": 0.28, "unpaired_electrons": 0}], "unpaired_electrons_tried_in_either_method": [0, 2], "starts": {"HSE06": 2, "r²SCAN": 20}, "largest_force_ev_per_angstrom": 0.015, "relaxed_positions_of_atoms_that_moved_over_0.15_angstrom": {"O28": [11.2, 8.62, 5.18], "O35": [1.05, 6.07, 1.32], "O40": [3.66, 2.41, 2.71], "O52": [1.97, 9.38, 5.81], "O69": [2.59, 0.11, 6.89], "Si80": [1.22, 8.04, 5.32]}}, {"charge": "−1", "unpaired_electrons": 1, "carriers": "on or beside the defect", "lowest_of_the_charges_tried_at_fermi_levels": "above 4.81 eV and below 5.19 eV", "formation_energy_in_r2scan_ev": 12.1, "correction_included_in_hse06_ev": 0.27, "bonds_of_the_added_C": "Si at 1.84, Si at 1.86, Si at 1.89 Å", "atoms_with_most_spin": [{"atom": "C108", "spin": 0.81}], "other_minima": [{"uncorrected_energy_over_this_in_hse06_ev": 0.06, "unpaired_electrons": 1}], "unpaired_electrons_tried_in_either_method": [1], "starts": {"HSE06": 2, "r²SCAN": 17}, "largest_force_ev_per_angstrom": 0.04, "relaxed_positions_of_atoms_that_moved_over_0.15_angstrom": {"O1": [11.54, 1.61, 0.65], "O2": [6.56, 11.9, 7.45], "O3": [8.88, 4.7, 7.84], "O4": [9.62, 1.86, 4.31], "O6": [8.09, 0.05, 9.79], "O8": [4.96, 8.01, 9.14], "O9": [9.18, 8.7, 0.96], "O10": [11.0, 0.71, 6.18], "O11": [6.9, 5.21, 9.29], "O12": [0.04, 8.14, 0.12], "O13": [5.98, 2.03, 6.12], "O14": [11.33, 4.43, 8.57], "O16": [9.54, 6.28, 1.88], "O17": [9.99, 2.24, 8.14], "O18": [7.91, 3.56, 5.45], "O20": [4.51, 7.49, 2.21], "O21": [3.85, 11.25, 11.58], "O23": [1.5, 10.38, 11.71], "O25": [0.81, 1.0, 8.5], "O26": [10.73, 3.92, 1.5], "O27": [2.07, 3.79, 9.9], "O28": [11.4, 8.62, 4.85], "O29": [9.43, 4.41, 3.66], "O30": [7.11, 8.21, 10.6], "O31": [10.63, -0.08, 10.63], "O32": [7.15, 7.32, 2.08], "O33": [9.46, 9.35, 9.66], "O34": [6.74, 11.2, 4.87], "O35": [0.76, 5.85, 1.27], "O37": [3.11, 9.65, 1.26], "O39": [10.47, 11.2, 7.86], "O42": [5.12, 0.26, 3.15], "O43": [10.73, 10.87, 0.45], "O44": [11.23, 9.31, 2.41], "O46": [2.6, 4.91, 7.52], "O47": [3.07, 2.42, 7.97], "O48": [2.56, 7.34, 0.36], "O49": [8.39, 0.76, 6.3], "O50": [5.32, 6.29, 11.05], "O51": [4.82, 9.21, -0.38], "O52": [2.1, 9.39, 5.5], "O53": [10.45, 3.73, 6.06], "O54": [6.27, 2.61, 3.62], "O56": [2.58, 7.45, 8.17], "O59": [1.78, 6.75, 5.78], "O60": [5.8, 11.27, 9.85], "O61": [9.91, 10.79, 4.16], "O62": [-0.09, 3.13, 11.23], "O63": [4.49, 4.38, 9.28], "O64": [2.63, 4.86, 2.93], "O67": [1.73, 3.09, 1.24], "O69": [2.59, 0.13, 6.83], "O70": [6.04, 3.78, 11.36], "O71": [4.11, 4.09, 0.86], "Si72": [10.17, 3.78, 7.67], "Si73": [9.79, 10.92, 9.32], "Si74": [3.13, 9.76, 11.64], "Si75": [1.04, 6.88, 0.06], "Si76": [10.68, 9.34, 0.89], "Si78": [3.09, 8.12, 1.73], "Si79": [5.5, 7.87, 10.68], "Si80": [1.43, 8.07, 4.88], "Si81": [9.66, 0.57, 5.29], "Si84": [7.76, 5.82, 8.09], "Si87": [6.98, 11.12, 8.78], "Si89": [5.66, 4.93, 10.26], "Si91": [2.82, 6.41, 6.97], "Si93": [10.9, 0.93, 7.78], "Si98": [0.23, 2.9, 0.72], "Si102": [1.38, 5.89, 2.79], "Si103": [3.09, 3.88, 8.67], "Si104": [3.04, 3.62, 1.98], "Si107": [11.56, 0.11, 0.03], "C108": [1.96, 7.6, 3.16]}}, {"charge": "−2", "unpaired_electrons": 0, "lowest_of_the_charges_tried_at_fermi_levels": "above 5.19 eV", "formation_energy_in_r2scan_ev": 16.47, "correction_included_in_hse06_ev": 1.38, "bonds_of_the_added_C": "Si at 1.76, Si at 1.78, Si at 1.81 Å", "unpaired_electrons_tried_in_either_method": [0], "starts": {"HSE06": 1, "r²SCAN": 7}, "largest_force_ev_per_angstrom": 0.038, "relaxed_positions_of_atoms_that_moved_over_0.15_angstrom": {"O1": [11.45, 1.61, 0.57], "O2": [6.56, 11.93, 7.45], "O3": [8.79, 4.67, 7.84], "O4": [9.58, 1.9, 4.3], "O6": [8.11, 0.03, 9.78], "O7": [6.11, 9.38, 3.21], "O8": [4.97, 8.01, 9.14], "O9": [9.19, 8.71, 0.97], "O10": [11.0, 0.81, 6.16], "O11": [6.84, 5.22, 9.28], "O12": [0.05, 8.12, 0.23], "O13": [5.96, 2.07, 6.13], "O14": [11.26, 4.51, 8.6], "O16": [9.62, 6.31, 1.88], "O17": [10.01, 2.26, 8.18], "O18": [7.87, 3.62, 5.4], "O20": [4.59, 7.54, 2.1], "O21": [3.86, 11.27, 11.59], "O23": [1.51, 10.42, 11.73], "O25": [0.82, 1.0, 8.49], "O26": [10.75, 3.91, 1.54], "O27": [2.0, 3.79, 9.89], "O28": [11.44, 8.72, 4.83], "O29": [9.46, 4.47, 3.67], "O30": [7.14, 8.22, 10.57], "O31": [10.71, -0.11, 10.52], "O32": [7.2, 7.3, 2.12], "O33": [9.48, 9.33, 9.57], "O34": [6.79, 11.26, 4.87], "O35": [0.85, 5.76, 1.28], "O37": [3.13, 9.64, 1.26], "O39": [10.45, 11.22, 7.78], "O40": [3.72, 2.36, 2.79], "O42": [5.16, 0.23, 3.13], "O43": [10.68, 10.86, 0.29], "O44": [11.16, 9.58, 2.42], "O46": [2.57, 4.93, 7.52], "O47": [3.07, 2.44, 7.98], "O48": [2.59, 7.34, 0.36], "O49": [8.39, 0.88, 6.34], "O50": [5.33, 6.32, 11.07], "O51": [4.88, 9.27, -0.39], "O52": [2.15, 9.38, 5.47], "O53": [10.4, 3.76, 6.08], "O56": [2.58, 7.45, 8.21], "O59": [1.68, 6.8, 5.84], "O60": [5.82, 11.27, 9.85], "O61": [9.83, 10.82, 4.26], "O62": [-0.15, 3.17, 11.23], "O63": [4.43, 4.41, 9.32], "O64": [2.6, 4.75, 2.95], "O67": [1.73, 3.0, 1.18], "O69": [2.62, 0.13, 6.83], "O70": [6.02, 3.8, 11.37], "O71": [4.09, 4.05, 0.86], "Si72": [10.13, 3.8, 7.69], "Si73": [9.82, 10.9, 9.25], "Si74": [3.14, 9.76, 11.67], "Si75": [1.06, 6.87, 0.13], "Si76": [10.68, 9.38, 0.9], "Si78": [3.07, 8.1, 1.79], "Si79": [5.52, 7.9, 10.68], "Si80": [1.47, 8.06, 4.78], "Si81": [9.63, 0.63, 5.31], "Si82": [10.4, 9.37, 3.82], "Si84": [7.7, 5.81, 8.06], "Si87": [6.99, 11.13, 8.77], "Si89": [5.62, 4.95, 10.28], "Si90": [0.48, 4.22, 10.18], "Si91": [2.75, 6.43, 6.96], "Si92": [5.63, 10.74, 3.88], "Si93": [10.91, 0.96, 7.76], "Si98": [0.2, 2.9, 0.7], "Si99": [9.37, 3.43, 4.86], "Si103": [3.05, 3.9, 8.67], "Si104": [3.0, 3.56, 1.96], "Si107": [11.55, 0.11, -0.03], "C108": [2.0, 7.58, 3.15]}}], "notes_on_the_results": {"warnings": ["HSE06 often shares a hole between two O in silica, as at five of our six sites of Al there, where spin resonance finds it on one."]}}